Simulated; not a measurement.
{"material": "amorphous SiO₂/largely crystalline HfO₂ with an oxide layer of 75% Ge and 25% In", "family": "dipole layers between amorphous silica and largely crystalline hafnia", "design": {"dopant": "In", "codopant": "Ge", "share": 75}, "added_cations_1e14_per_cm2": {"Ge": 5.44, "In": 1.81}, "method": "Learned potentials made this structure. NEP89 quenched the two films, and PET-MAD relaxed them, and then, with every mass set to 25 u, melted the middle of the stack at 5000 K, held it at 3200 K for 4.5 ps, cooled it to 1400 K in 9 ps and then to 100 K, and relaxed it. r²SCAN at 500 eV (PAW, Γ point, dipole correction) then relaxed it for up to 12 steps, towards 0.12 eV/Å. Atoms tagged 0 stayed where the potentials put them, and those tagged 2 moved as one body. The undoped stacks' and crystalline oxides' values were calculated beforehand in the DFT code, with the same PAW files. A threshold shift is the vacuum step of a blank, which is the same stack with a layer of HfO₂, less this stack's.", "check_against_measurements": "This method missed its check: for six elements, differences between mean shifts were 0.32 V off, where 0.25 was allowed and predicting no change gives 0.44. That supports a large change's direction, and not its size. The other quantities are unchecked. No measured shift was compared for Ge. No measured shift was compared for In.", "limits": "There is no silicon channel, gate metal or fixed charge, and the layer was put at the interface by hand. The potentials have no explicit long-range electrostatics. PET-MAD's energies favour large dipoles more than r²SCAN's do, so it probably exaggerates differences between layers. The slab's free faces can set its gap. The melt's height is fixed by an assumed volume for each oxide, which the added thickness mostly repeats.", "note": "This is one small glass. Its step scatters from glass to glass by 0.6 to 1.2 V, depending on the layer, so only the mean of many is a prediction. A state's shares are as the DFT code divides it among the atoms, and another division would give other shares.", "zero_of_the_shifts": "The blank only adds HfO₂ to HfO₂, which should shift nothing, yet its vacuum step lies 0.26 ± 0.05 V from that of the stack with no layer, for an unknown cause. So the zero of these shifts is unsure by about that much, and those from the blank were mostly more negative than the measured ones. This layer's mean shift is negative from the blank and positive from the stack with no layer, so the calculation doesn't show which way it moves a threshold.", "threshold_shift_of_all_cells_V": {"mean": -0.107, "standard_error": 0.071, "cells": 124, "mean_from_the_stack_with_no_layer": 0.168}, "r2SCAN": {"vacuum_step_hafnia_less_silica_eV": -1.852, "slab_gap_eV": 4.068, "highest_filled_state_shares": {"Si": 0.0, "O": 0.95, "Hf": 0.04, "Ge": 0.0, "In": 0.0}, "lowest_empty_state_shares": {"Si": 0.05, "O": 0.57, "Hf": 0.1, "Ge": 0.06, "In": 0.22}, "threshold_shift_V": -0.453, "largest_force_left_eV_per_angstrom": 0.107, "dopants": {"Ge": {"effective_coordination_number": 4.25, "oxygen_bond_angstrom": 1.77, "share_of_its_oxygens_on_Si": 0.42, "share_of_its_oxygens_on_Hf": 0.65}, "In": {"effective_coordination_number": 5.58, "oxygen_bond_angstrom": 2.148, "share_of_its_oxygens_on_Si": 0.36, "share_of_its_oxygens_on_Hf": 0.73}}, "Si_O_Si_bridges": 39, "oxygens_on_one_Si": 18, "O_O_bonds": 0}, "structure_from_the_learned_potentials": {"cell_angstrom": [10.5, 10.5, 29.0], "elements": "Si O Si Si Si O O Si O O Si O O O O O Si O Si O O O O Si O Si Si O O O O Si O O O Si Si Si O O O Si Si Si Si O Si O O O O O O Si O O Si O O O O O O O O O Si O O Si O O Hf Hf O O O O Hf O Hf O O O O O O O Hf O O O O Hf Hf O O O Hf Hf O O Hf Hf O O O Hf O O O O O O O Hf Hf O Hf O O O O O O O O Hf O Hf O Hf Hf O O Hf O Hf O Hf O Hf Hf O O O O O O Ge O O Ge In O Ge O O In Ge O O O Ge O Ge O", "tags": "00010100000110000111010101100011010000111011011010101100001101001110101121222121112211121121222212212221221122112221221111221112121121122122111111111111111111111111111", "positions_angstrom": [[4.517, 4.554, 6.205], [3.075, 4.313, 6.899], [4.161, 9.939, 6.223], [4.433, 5.855, 12.766], [8.043, 7.101, 6.288], [4.412, 0.696, 10.206], [4.951, 3.144, 5.549], [3.866, 0.668, 8.703], [1.1, 3.578, 8.566], [8.564, 9.489, 8.654], [5.426, 1.963, 6.566], [8.685, 10.375, 11.501], [10.411, 1.536, 12.972], [9.339, 2.092, 8.294], [1.422, 2.11, 6.458], [8.844, 5.83, 5.692], [1.598, 0.598, 7.039], [3.618, 4.551, 12.279], [4.601, 0.691, 11.816], [7.414, 8.137, 10.734], [9.036, 8.365, 6.35], [7.73, 3.073, 12.087], [6.899, 2.22, 7.132], [9.621, 6.864, 16.242], [2.257, 0.732, 8.517], [6.853, 6.588, 10.954], [8.616, 9.176, 10.293], [7.51, 6.721, 7.786], [4.508, 1.939, 7.92], [8.569, 0.456, 6.397], [0.248, 6.882, 12.279], [0.495, 8.379, 11.774], [5.689, 4.797, 7.312], [5.458, 3.462, 13.521], [2.621, 10.382, 6.003], [6.006, 6.187, 8.085], [9.541, 4.578, 6.407], [8.461, 1.982, 6.912], [2.749, 8.735, 14.091], [5.903, 6.162, 9.694], [10.102, 8.544, 10.458], [9.264, 9.726, 7.187], [6.651, 2.456, 13.093], [10.472, 6.043, 13.631], [1.624, 3.633, 7.013], [4.416, 9.654, 12.257], [9.482, 0.181, 12.93], [5.227, 0.574, 5.751], [5.973, 6.174, 12.279], [0.638, 4.596, 6.148], [1.746, 3.335, 13.704], [5.017, 7.252, 7.364], [0.002, 9.356, 13.047], [3.218, 8.632, 12.569], [9.304, 4.631, 8.041], [4.519, 5.859, 5.214], [5.155, 7.275, 5.737], [0.322, 10.137, 7.231], [7.111, 7.855, 20.158], [1.991, 8.87, 11.505], [6.736, 7.377, 5.353], [7.144, 5.457, 19.205], [4.384, 8.617, 5.316], [4.37, 9.854, 7.862], [9.831, 4.634, 13.158], [9.886, 3.556, 10.508], [0.766, 2.185, 14.237], [8.979, 3.137, 5.891], [9.408, 6.787, 14.626], [10.008, 3.449, 8.926], [6.085, 1.165, 12.301], [10.322, 2.641, 15.538], [3.663, 2.787, 22.265], [1.959, 1.339, 19.68], [8.906, 1.376, 21.78], [3.665, 1.414, 23.74], [1.916, 3.904, 21.963], [3.725, 0.1, 19.48], [0.164, 2.79, 22.261], [4.412, 10.024, 16.909], [5.423, 1.267, 19.552], [9.414, 1.408, 17.842], [5.411, 1.376, 21.779], [3.661, 6.674, 23.711], [5.409, 7.567, 17.985], [1.547, 4.604, 18.933], [6.681, 5.322, 15.363], [1.918, 9.161, 21.951], [5.472, 6.539, 19.672], [7.154, 0.326, 19.576], [7.163, 4.235, 23.784], [0.013, 5.581, 16.634], [3.66, 4.232, 23.786], [0.166, 8.044, 22.232], [5.411, 5.382, 23.349], [8.912, 3.902, 21.969], [3.876, 5.304, 19.591], [3.669, 9.47, 23.77], [8.916, 0.12, 23.357], [8.46, 1.438, 16.039], [5.411, 3.902, 21.973], [0.165, 4.235, 23.778], [7.166, 8.041, 22.236], [3.371, 1.187, 16.243], [0.162, 6.674, 23.703], [5.409, 6.629, 21.757], [1.75, 7.842, 18.363], [8.711, 7.073, 19.323], [5.42, 9.159, 21.954], [1.915, 6.634, 21.753], [8.427, 6.944, 17.309], [3.834, 2.937, 15.219], [7.16, 1.416, 23.741], [0.167, 9.472, 23.77], [0.165, 1.416, 23.731], [9.166, 0.583, 19.616], [3.667, 8.042, 22.233], [7.16, 6.675, 23.712], [5.856, 3.618, 15.716], [3.408, 7.088, 16.415], [9.374, 4.238, 18.665], [0.74, 10.239, 19.508], [8.907, 6.631, 21.754], [7.17, 9.471, 23.775], [7.287, 2.359, 14.613], [3.684, 7.734, 20.139], [0.088, 7.144, 20.095], [1.915, 5.382, 23.342], [2.314, 4.481, 16.544], [7.16, 2.788, 22.266], [0.155, 2.17, 20.155], [5.478, 6.708, 16.119], [8.913, 5.382, 23.344], [7.133, 0.114, 16.569], [7.372, 3.102, 17.103], [5.418, 0.12, 23.358], [1.919, 1.378, 21.778], [0.4, 3.799, 17.413], [8.916, 9.159, 21.952], [1.919, 0.12, 23.355], [4.953, 4.807, 17.166], [1.966, 6.387, 19.737], [3.508, 3.85, 18.24], [4.735, 2.162, 17.682], [6.002, 8.361, 15.155], [1.719, 10.062, 17.035], [3.493, 1.676, 12.451], [9.323, 9.06, 18.728], [4.894, 0.721, 14.886], [8.901, 4.28, 11.728], [8.862, 0.191, 14.422], [2.047, 2.263, 17.795], [2.665, 5.828, 15.497], [1.157, 9.435, 15.046], [6.925, 2.869, 19.954], [3.522, 3.15, 13.392], [3.659, 2.63, 20.077], [10.465, 8.315, 16.389], [3.621, 8.801, 18.287], [7.695, 3.839, 18.705], [8.208, 5.703, 11.022], [1.742, 0.991, 14.858], [4.229, 5.776, 14.455], [5.763, 9.965, 15.725], [1.418, 6.086, 14.346], [0.533, 9.119, 18.07], [3.651, 7.133, 12.221]]}, "structure_after_r2SCAN": {"cell_angstrom": [10.5, 10.5, 29.0], "elements": "Si O Si Si Si O O Si O O Si O O O O O Si O Si O O O O Si O Si Si O O O O Si O O O Si Si Si O O O Si Si Si Si O Si O O O O O O Si O O Si O O O O O O O O O Si O O Si O O Hf Hf O O O O Hf O Hf O O O O O O O Hf O O O O Hf Hf O O O Hf Hf O O Hf Hf O O O Hf O O O O O O O Hf Hf O Hf O O O O O O O O Hf O Hf O Hf Hf O O Hf O Hf O Hf O Hf Hf O O O O O O Ge O O Ge In O Ge O O In Ge O O O Ge O Ge O", "tags": "00010100000110000111010101100011010000111011011010101100001101001110101121222121112211121121222212212221221122112221221111221112121121122122111111111111111111111111111", "positions_angstrom": [[4.517, 4.554, 6.205], [3.075, 4.313, 6.899], [4.161, 9.939, 6.223], [4.398, 5.619, 12.601], [8.043, 7.101, 6.288], [4.439, 0.596, 10.166], [4.951, 3.144, 5.549], [3.866, 0.668, 8.703], [1.1, 3.578, 8.566], [8.564, 9.489, 8.654], [5.426, 1.963, 6.566], [8.67, 10.209, 11.39], [10.366, 1.36, 12.754], [9.339, 2.092, 8.294], [1.422, 2.11, 6.458], [8.844, 5.83, 5.692], [1.598, 0.598, 7.039], [3.65, 4.284, 12.09], [4.598, 0.44, 11.752], [7.375, 8.018, 10.692], [9.036, 8.365, 6.35], [7.636, 2.931, 11.874], [6.899, 2.22, 7.132], [9.43, 6.594, 15.924], [2.257, 0.732, 8.517], [6.83, 6.477, 10.932], [8.585, 9.02, 10.215], [7.51, 6.721, 7.786], [4.508, 1.939, 7.92], [8.569, 0.456, 6.397], [0.303, 6.622, 12.042], [0.526, 8.116, 11.508], [5.689, 4.797, 7.312], [5.42, 3.137, 13.38], [2.621, 10.382, 6.003], [6.006, 6.187, 8.085], [9.541, 4.578, 6.407], [8.461, 1.982, 6.912], [2.636, 8.561, 13.868], [5.872, 6.085, 9.68], [10.041, 8.305, 10.274], [9.264, 9.726, 7.187], [6.646, 2.2, 12.896], [10.462, 5.853, 13.419], [1.624, 3.633, 7.013], [4.416, 9.378, 12.092], [9.55, -0.052, 12.74], [5.227, 0.574, 5.751], [5.945, 6.013, 12.233], [0.638, 4.596, 6.148], [1.711, 3.129, 13.511], [5.017, 7.252, 7.364], [0.057, 9.127, 12.751], [3.175, 8.393, 12.373], [9.304, 4.631, 8.041], [4.519, 5.859, 5.214], [5.155, 7.275, 5.737], [0.322, 10.137, 7.231], [7.013, 7.342, 19.824], [2.018, 8.606, 11.22], [6.736, 7.377, 5.353], [7.001, 4.978, 18.879], [4.384, 8.617, 5.316], [4.37, 9.854, 7.862], [9.815, 4.412, 13.075], [9.91, 3.501, 10.501], [0.731, 1.971, 14.026], [8.979, 3.137, 5.891], [9.318, 6.623, 14.299], [10.008, 3.449, 8.926], [6.108, 0.89, 12.143], [10.274, 2.395, 15.318], [3.538, 2.25, 21.908], [1.814, 0.906, 19.302], [8.781, 0.84, 21.422], [3.54, 0.878, 23.382], [1.791, 3.368, 21.606], [3.575, -0.345, 19.087], [0.039, 2.254, 21.903], [4.374, 9.676, 16.607], [5.286, 0.766, 19.198], [9.32, 0.941, 17.593], [5.287, 0.84, 21.422], [3.536, 6.138, 23.353], [5.399, 7.226, 17.704], [1.44, 4.155, 18.659], [6.687, 4.908, 15.137], [1.793, 8.625, 21.594], [5.35, 6.095, 19.313], [6.997, -0.186, 19.231], [7.039, 3.699, 23.426], [-0.193, 5.306, 16.345], [3.535, 3.696, 23.428], [0.042, 7.508, 21.874], [5.287, 4.846, 22.992], [8.787, 3.365, 21.611], [3.752, 4.858, 19.303], [3.544, 8.934, 23.412], [8.791, -0.416, 23.0], [8.438, 1.056, 15.811], [5.286, 3.366, 21.616], [0.041, 3.698, 23.421], [7.041, 7.505, 21.878], [3.308, 0.83, 15.968], [0.038, 6.138, 23.346], [5.284, 6.093, 21.4], [1.596, 7.377, 17.992], [8.59, 6.574, 18.968], [5.296, 8.623, 21.597], [1.791, 6.098, 21.396], [8.164, 6.615, 16.92], [3.749, 2.645, 15.053], [7.036, 0.88, 23.383], [0.043, 8.936, 23.412], [0.04, 0.879, 23.373], [9.01, 0.072, 19.335], [3.543, 7.506, 21.876], [7.036, 6.138, 23.354], [5.812, 3.232, 15.524], [3.467, 6.876, 16.166], [9.279, 3.935, 18.386], [0.61, 9.774, 19.242], [8.783, 6.095, 21.396], [7.045, 8.935, 23.417], [7.332, 2.024, 14.363], [3.557, 7.286, 19.761], [-0.037, 6.662, 19.753], [1.79, 4.846, 22.984], [2.226, 4.309, 16.324], [7.036, 2.252, 21.909], [0.029, 1.716, 19.812], [5.578, 6.372, 15.864], [8.788, 4.846, 22.987], [7.083, -0.266, 16.21], [7.336, 2.673, 16.855], [5.294, -0.416, 23.001], [1.794, 0.842, 21.42], [0.302, 3.536, 17.1], [8.791, 8.623, 21.595], [1.794, -0.416, 22.998], [4.897, 4.475, 16.914], [1.851, 5.952, 19.395], [3.424, 3.458, 17.926], [4.686, 1.804, 17.379], [5.942, 8.019, 14.818], [1.63, 9.684, 16.793], [3.454, 1.389, 12.372], [9.193, 8.584, 18.462], [4.859, 0.439, 14.603], [8.832, 4.14, 11.666], [9.102, -0.172, 14.3], [1.966, 1.913, 17.437], [2.654, 5.637, 15.29], [0.97, 9.194, 14.795], [6.882, 2.353, 19.652], [3.484, 2.907, 13.228], [3.531, 2.155, 19.735], [10.284, 8.027, 16.131], [3.492, 8.349, 17.866], [7.635, 3.386, 18.454], [8.19, 5.607, 11.014], [1.66, 0.74, 14.63], [4.199, 5.491, 14.274], [5.689, 9.623, 15.39], [1.367, 5.959, 14.203], [0.412, 8.694, 17.793], [3.576, 6.872, 12.077]]}, "run_times": ["melt and quench of 2 cells with the learned potential PET-MAD, 64 runs (167 atoms): 2,345 to 8,513 s each on 4 vCPUs (AMD EPYC, Intel Xeon).", "r²SCAN relaxation, 126 runs (167 atoms): 116 to 744 s each on 16 vCPUs (AMD EPYC, Intel Xeon).", "HSE06 single point, 4 runs (167 atoms): 436 to 985 s each on 16 vCPUs (AMD EPYC, Intel Xeon).", "r²SCAN relaxation (167 atoms): 988 s on 16 vCPUs (Intel Xeon)."]}